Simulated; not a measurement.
{"formula": "Ag2Nb4O11", "space_group": "R3c", "property": "effective masses", "method": {"name": "r²SCAN without spin–orbit coupling or phonons, as the bare bands' conductivity masses, averaged over each edge's carriers at 300 K", "program": "The DFT code and BoltzTraP2 26.3.1", "known_error": "We have no test on bands as narrow as its holes', whose masses depend strongly on the functional, and whose real carriers often hop as small polarons, while in our tests the electrons' masses of 12 semiconductors were 8% off HSE06's."}, "notes": ["A carrier's mass is the harmonic mean over directions.", "The distance to the next band is the least at one k-point, among the states within 0.1 eV of the edge.", "Coordinates of k are in the reciprocal axes of the conventional cell.", "The remaining notes are on the crystal's structure and ground state.", "A measured crystal that otherwise matches it is reported with a distortion to a lower symmetry, which the calculated one lacks.", "r²SCAN puts Cu's and Ag's filled d levels too high, so such a compound's gap is typically 0.8 to 1.5 eV too narrow, and can close."], "values": {"electron_mass_mₑ": 2.0, "electron_masses_by_direction_mₑ": {"in the ab plane": 2.8, "along c": 1.2}, "electron_density_of_states_mass_mₑ": 6.4, "effective_density_of_conduction_states_at_300_K_per_cm3": 4.1e+20, "conduction_bottom_at": "near k = (0.2, 0.2, 0)", "distance_to_the_next_conduction_band_eV": 0.0, "hole_mass_mₑ": 6.3, "hole_masses_by_direction_mₑ": {"in the ab plane": 14, "along c": 3.0}, "hole_density_of_states_mass_mₑ": 13, "effective_density_of_valence_states_at_300_K_per_cm3": 1.2e+21, "valence_top_at": "near k = (0.11, 0.11, 0)", "distance_to_the_next_valence_band_eV": 0.0}, "structure": {"cell": {"a": 6.208, "c": 37.245}, "sites": [["Ag", "6a", 0, 0, 0], ["Ag", "6a", 0, 0, 0.1585], ["Nb", "6a", 0, 0, 0.3272], ["Nb", "18b", 0.0038, 0.3663, 0.0795], ["O", "6a", 0, 0, 0.2405], ["O", "6a", 0, 0, 0.4263], ["O", "18b", 0.0356, 0.2772, 0.3634], ["O", "18b", 0.0833, 0.3878, 0.4685], ["O", "18b", 0.0856, 0.4176, 0.2484]], "relaxed_in": "r²SCAN", "starting_structure": "a calculated one from the Materials Project"}, "ground_state": {"method": "r²SCAN", "program": "dft", "energy_above_hull_meV_per_atom": 5, "magnetic_order": "none"}, "run_times": {"this_property": ["r²SCAN single point with band energies, 5 runs (34 atoms, 32 k-points): from 16 s (bands at 28 k-points) to 2.4 min (bands at 320 k-points) on 16 vCPUs (AMD EPYC), summing to 6.8 min.", "r²SCAN single point with band energies (34 atoms, 32 k-points, bands at 2 k-points): 23 s on 4 vCPUs (AMD EPYC).", "BoltzTraP2, band interpolation and Boltzmann transport (34 atoms, 13 bands, 261 irreducible k-points): 8 s on 4 vCPUs (AMD EPYC).", "Together these used 1.8 vCPU-hours."]}}